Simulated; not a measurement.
{"formula": "Li7US6", "space_group": "R3", "property": "relaxed structure and formation energy", "method": {"name": "r²SCAN", "program": "dft", "known_error": "On compounds of Pa to Cm in our tests, with or without rVV10, it missed over 50 measured formation enthalpies by 0.07 to 0.08 eV per atom and 147 volumes by 2.2% on average. Its competing phases and elements may have used any of our builds. Put on one zero, their energies agreed within 0.13 meV per atom in nine of ten, but about one magnetic run in fifty ended in another state."}, "notes": ["A learned potential took the relaxation's first steps, and DFT finished it. No distortion of lower symmetry was looked for, except any that an order of spins or orbitals brings, so the crystal may be unstable against one.", "The values with spin–orbit coupling rest on a further run, with no atom moved and the spins started along c. All the others leave it out. With Pa to Cm we haven't tested the coupling's effect on the formation energy against measurement, and it can differ much between functionals and between programs.", "The hull is built from a list of measured and predicted phases of these elements, in the same method. Most of those were relaxed by a learned potential and then loosely by DFT, which in a few left the potential's cell as it was.", "In our tests the cohesive energies of Th to Cm missed by up to 1 eV per atom.", "A label such as Li1 counts that element's sites, in the structure's order.", "The formation energy is relative to bcc Li, α-U and orthorhombic S₈.", "Our list of phases has no other structure of this formula, so none was compared.", "A partly filled 5f shell has several states in r²SCAN, and a calculation can end in one that is up to 0.1 eV per atom above the lowest, with another gap and another ranking of the magnetic orders.", "The moments on uranium are the spins alone, without the orbital moment, which opposes the spin and is usually as large or larger. The real moments on uranium, and their order, may be quite different, or they may vanish.", "Uranium has no stable isotope, so this crystal is radioactive.", "Its gap is called direct or indirect in the zone of the magnetic cell, which is twice as large as the crystal's primitive cell and folds its bands. r²SCAN puts the filled 5f levels of uranium too high and the empty ones too low, so the real gap may be much wider than r²SCAN's.", "With spin–orbit coupling a gap in r²SCAN is usually too narrow, so it needn't be nearer the real one than the gap without.", "r²SCAN can choose the wrong magnetic order, or give one to a crystal that really has none."], "values": {"formation_energy_eV_per_atom": -1.541, "energy_above_hull_meV_per_atom": 19, "cohesive_energy_eV_per_atom": 3.99, "band_gap_eV": 1.56, "gap_is_direct": true, "least_direct_gap_eV": 1.56, "density_g_per_cm3": 3.06, "volume_Å3_per_atom": 18.58, "magnetic_order": "antiferromagnetic", "kind_of_order_is_decided_in_this_method": true, "net_moment_μB_per_formula_unit": 0.0, "formation_energy_with_spin_orbit_eV_per_atom": -1.548, "band_gap_with_spin_orbit_eV": 1.29, "dimensions_of_bonding": 3, "is_polar": true, "nearest_neighbours_Å": {"Li–S": 2.39, "U–S": 2.62}, "neighbours": {"Li1": "6 S (3 at 2.66 and 3 at 2.89 Å) [LiS₆ octahedron, angles 81 to 95°]", "Li2": "4 S at 2.42 to 2.49 Å [LiS₄, with angles of 100 to 130°]", "Li3": "4 S at 2.39 to 2.49 Å [LiS₄ tetrahedron, angles 97 to 123°]", "U": "6 S (3 at 2.62 and 3 at 2.64 Å) [US₆ octahedron, angles 87 to 94°]", "S1": "5 Li (4 at 2.39 to 2.49 and 1 at 2.89 Å) and 1 U at 2.62 Å", "S2": "5 Li at 2.42 to 2.66 Å and 1 U at 2.64 Å"}, "shortest_distances_of_other_pairs_Å": {"Li–Li": 2.89, "Li–U": 3.33}, "lowest_mixture_of_other_formulas": [{"formula": "Li3US4", "space_group": "P2/c", "share_of_atoms": 0.571, "formation_energy_eV_per_atom": -1.596, "structure_is_by_analogy": true}, {"formula": "Li2S", "space_group": "Fm-3m", "share_of_atoms": 0.429, "formation_energy_eV_per_atom": -1.511, "structure_is_from": "the Materials Project"}], "energy_above_that_mixture_meV_per_atom": 19}, "structure": {"cell": {"a": 6.94, "c": 18.705}, "sites": [["Li", "3a", 0, 0, 0], ["Li", "9b", 0.0056, 0.7092, 0.5549], ["Li", "9b", 0.0081, 0.3685, 0.4581], ["U", "3a", 0, 0, 0.34], ["S", "9b", 0.0324, 0.6759, 0.0887], ["S", "9b", 0.0387, 0.3427, 0.9247]], "relaxed_in": "r²SCAN", "before_relaxation": {"source": "a calculated one from the Alexandria database", "space_group": "R3", "cell": {"a": 6.976, "c": 18.712}, "sites": [["Li", "3a", 0, 0, 0], ["Li", "9b", 0.0057, 0.7091, 0.5557], ["Li", "9b", 0.0078, 0.3681, 0.4582], ["U", "3a", 0, 0, 0.3404], ["S", "9b", 0.0327, 0.6756, 0.0887], ["S", "9b", 0.0391, 0.3431, 0.9254]]}}, "notes_on_the_results": {"notes": ["Through its 6 S, Li1 shares edges with 6 Li and 3 U, and corners with 12 Li (Li–S–Li 120 to 157°). Through their 4 S, Li2 and Li3 each share edges with 4 Li and 1 U, and corners with 8 Li (Li–S–Li 93 to 157°) and 2 U. Through its 6 S, U shares edges with 9 Li, and corners with 12 Li.", "The relaxed crystal is itself among the listed phases, one from Alexandria."]}, "run_times": {"relaxation_and_ground_state": ["The learned potential PET-OMat, first guess at the structure, which DFT may not use (14 atoms): 8 s on 4 vCPUs (Intel Xeon).", "r²SCAN single point, 4 runs (14 atoms): from 8 s (50 k-points, light settings) to 19 s (50 k-points, spin-polarised) on 4 vCPUs (Intel Xeon), summing to 57 s.", "r²SCAN single point, 5 runs (spin-polarised): from 7 s (28 atoms, 32 k-points, light settings) to 13 s (28 atoms, 81 k-points) on 16 vCPUs, summing to 55 s.", "r²SCAN relaxation (14 atoms, 50 k-points, spin-polarised, 7 steps): 46 s on 16 vCPUs (Intel Xeon).", "r²SCAN single point with band energies, 3 runs (28 atoms, spin-polarised): from 11 s (16 k-points, bands at 10 k-points) to 63 s (81 k-points, bands at 45 k-points) on 16 vCPUs (Intel Xeon), summing to 1.8 min.", "r²SCAN+SOC single point with band energies, 2 runs (28 atoms, 16 k-points): 11 s (bands at 10 k-points) and 18 s (with a search for the band edges over many further k-points) on 16 vCPUs.", "Together these used 68 vCPU-minutes."]}}